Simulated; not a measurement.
{"formula": "Sr3Mg4Si4", "space_group": "Immm", "property": "plasma frequency and Fermi velocity", "method": {"name": "r²SCAN", "program": "The DFT code and BoltzTraP2 26.3.1", "known_error": "In our tests on 28 metals, its plasma frequencies missed the measured ones by 13% in the median and were mostly too high, most of all in the magnets Fe and FeSn, at 1.7 and 2.6 times the measured."}, "notes": ["BoltzTraP2 interpolated the bands from 408 irreducible k-points. The sums over the Fermi surface are at 300 K, without spin–orbit coupling. The plasma frequency is Drude's, unscreened. All electrons are taken to have one mean free path λ, which isn't calculated. Correlations that make electrons heavier are left out."], "caution": "Some of these results are doubtful; see the notes after them.", "structure": {"cell": {"a": 4.663, "b": 7.328, "c": 15.298}, "sites": [["Sr", "2a", 0, 0, 0], ["Sr", "4j", 0.5, 0, 0.3818], ["Mg", "8l", 0, 0.298, 0.3289], ["Si", "4h", 0, 0.1701, 0.5], ["Si", "4i", 0, 0, 0.2164]], "relaxed_in": "r²SCAN", "starting_structure": "a calculated one from the Alexandria database"}, "values": {"plasma_frequency_eV": 1.32, "rms_fermi_velocity_1e5_m_per_s": 4.44, "resistivity_times_mean_free_path_1e-16_ohm_m2": 135, "lowest_plasma_frequency_eV": 0.61, "highest_plasma_frequency_eV": 2.02, "resistivity_times_mean_free_path_along_best_axis_1e-16_ohm_m2": 64.1, "resistivity_times_mean_free_path_along_worst_axis_1e-16_ohm_m2": 538}, "ground_state": {"method": "r²SCAN", "program": "dft", "energy_above_hull_meV_per_atom": 17, "magnetic_order": "none"}, "notes_on_the_results": {"notes": ["The plasma frequency is 2.02 eV along a, 0.89 along b and 0.61 along c, with a root mean square of 1.32. On their own k-mesh, these sums have 0.081 states per eV and atom at the Fermi level.", "The resistivity times λ is 64.1 × 10⁻¹⁶ Ω m² along a, 209 along b and 538 along c, with a harmonic mean of 135.", "In this method it has few carriers, whose number rests on a slight overlap of the bands, so these figures are only rough."]}, "run_times": {"this_property": ["r²SCAN single point with band energies, 5 runs (11 atoms, 200 k-points): from 8 s (bands at 65 k-points) to 14 s (bands at 408 k-points) on 16 vCPUs (AMD EPYC), summing to 55 s.", "BoltzTraP2, band interpolation and Boltzmann transport, 3 runs (11 atoms, 4 bands): from 2 s (65 irreducible k-points) to 2 s (408 irreducible k-points) on 4 vCPUs (AMD EPYC), summing to 6 s.", "Together these used 15 vCPU-minutes."]}}